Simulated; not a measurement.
{"formula": "La2Pd3Si", "space_group": "Fmmm", "property": "plasma frequency and Fermi velocity", "method": {"name": "r²SCAN", "program": "The DFT code and BoltzTraP2 26.3.1", "known_error": "In our tests on 28 metals, its plasma frequencies missed the measured ones by 13% in the median and were mostly too high, most of all in the magnets Fe and FeSn, at 1.7 and 2.6 times the measured."}, "notes": ["BoltzTraP2 interpolated the bands from 942 irreducible k-points. The sums over the Fermi surface are at 300 K, without spin–orbit coupling. The plasma frequency is Drude's, unscreened. All electrons are taken to have one mean free path λ, which isn't calculated. Correlations that make electrons heavier are left out."], "values": {"plasma_frequency_eV": 2.59, "rms_fermi_velocity_1e5_m_per_s": 3.06, "resistivity_times_mean_free_path_1e-16_ohm_m2": 25.7, "lowest_plasma_frequency_eV": 1.9, "highest_plasma_frequency_eV": 3.01, "resistivity_times_mean_free_path_along_best_axis_1e-16_ohm_m2": 20.9, "resistivity_times_mean_free_path_along_worst_axis_1e-16_ohm_m2": 38.2}, "structure": {"cell": {"a": 8.093, "b": 8.736, "c": 15.317}, "sites": [["La", "8f", 0.25, 0.25, 0.25], ["La", "8g", 0.2491, 0, 0], ["Pd", "8i", 0, 0, 0.1774], ["Pd", "16m", 0, 0.2347, 0.4125], ["Si", "8i", 0, 0, 0.3336]], "relaxed_in": "r²SCAN", "starting_structure": "a calculated one from the Alexandria database"}, "ground_state": {"method": "r²SCAN", "program": "dft", "energy_above_hull_meV_per_atom": 58, "magnetic_order": "none"}, "notes_on_the_results": {"notes": ["The plasma frequency is 3.01 eV along c, 2.73 along b and 1.90 along a, with a root mean square of 2.59. On their own k-mesh, these sums have 0.62 states per eV and atom at the Fermi level.", "The resistivity times λ is 20.9 × 10⁻¹⁶ Ω m² along c, 23.5 along b and 38.2 along a, with a harmonic mean of 25.7.", "The remaining notes are on the crystal's structure and ground state.", "Another structure of this formula, one from Alexandria in space group Pmm2, lies 16 meV per atom below the crystal."]}, "run_times": {"this_property": ["r²SCAN single point with band energies, 7 runs (12 atoms, 189 k-points): from 15 s (bands at 56 k-points) to 1.7 min (bands at 942 k-points) on 16 vCPUs (Intel Xeon), summing to 5.9 min.", "BoltzTraP2, band interpolation and Boltzmann transport, 4 runs (12 atoms, 7 bands): from 2 s (56 irreducible k-points) to 6 s (942 irreducible k-points) on 4 vCPUs (AMD EPYC), summing to 13 s.", "Together these used 95 vCPU-minutes."]}}